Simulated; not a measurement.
{"formula": "NaLi3Pa2Te6", "space_group": "C2/m", "property": "magnetic ground state among collinear orders", "method": {"name": "r²SCAN+rVV10", "program": "dft", "known_error": "On compounds of Ce, Yb and the actinides in our tests, it told rightly whether a magnet has a net moment or is an antiferromagnet in 29 of 41, and gave moments to 30 of 43 that have no magnetic order. Its competing phases and elements may have used any of our builds. Put on one zero, their energies agreed within 0.13 meV per atom in nine of ten, but about one magnetic run in fifty ended in another state."}, "notes": ["The moments are spins alone, and a site's is that within a sphere whose radius is about 0.4 of its atom's shortest bond.", "The values with spin–orbit coupling rest on a further run, with no atom moved and the spins started along c. All the others leave it out.", "Few compounds of Pa have been made, so a missing competing phase is likelier than usual.", "A partly filled 5f shell has several states in r²SCAN, and a calculation can end in one that is up to 0.1 eV per atom above the lowest, with another gap and another ranking of the magnetic orders.", "The moments on protactinium are the spins alone, without the orbital moment, which opposes the spin and is usually as large or larger. The real moments on protactinium, and their order, may be quite different, or they may vanish.", "The fillings of the 5f orbitals in these states weren't compared, so some of the difference between them may not be a coupling of the spins.", "With moments on an open 5f shell, the gap in r²SCAN+rVV10 was typically one to two thirds of HSE06's in our tests, both without spin–orbit coupling, which may narrow them.", "With spin–orbit coupling a gap in r²SCAN+rVV10 is usually too narrow, so it needn't be nearer the real one than the gap without."], "caution": "Some of these results are doubtful; see the notes after them.", "values": {"magnetic_order": "antiferromagnetic", "kind_of_order_is_decided_in_this_method": true, "net_moment_μB_per_formula_unit": 0.0, "site_moments_μB": {"Pa": [1.03, -1.03]}, "with_spin_orbit": {"sizes_of_spin_moments_μB": {"Pa": 0.94}}, "without_it_on_the_same_k_points": {"sizes_of_spin_moments_μB": {"Pa": 1.03}}, "list_of_orders": [{"order": "the ground state's order (spins opposed in all of the Pa–Pa pairs at 4.29 Å, none at 7.25 Å and none at 7.29 Å)", "energy_meV_per_magnetic_atom": -6.2}, {"order": "spins opposed in all of the Pa–Pa pairs at 4.29 Å, all at 7.25 Å and none at 7.29 Å", "energy_meV_per_magnetic_atom": -5.9}, {"order": "spins opposed in all of the Pa–Pa pairs at 4.29 Å, none at 7.25 Å and all at 7.29 Å", "energy_meV_per_magnetic_atom": -5.5}, {"order": "spins opposed in all of the Pa–Pa pairs at 4.29 Å, all at 7.25 Å and all at 7.29 Å", "energy_meV_per_magnetic_atom": -5.1}, {"order": "parallel spins", "energy_meV_per_magnetic_atom": 0}]}, "structure": {"cell": {"a": 18.76, "b": 4.412, "c": 8.754, "beta": 102.66}, "sites": [["Na", "2a", 0, 0, 0], ["Li", "2c", 0, 0, 0.5], ["Li", "4i", 0.3401, 0, 0.1615], ["Pa", "4i", 0.3427, 0, 0.6777], ["Te", "4i", 0.1689, 0, 0.5814], ["Te", "4i", 0.1746, 0, 0.087], ["Te", "4i", 0.497, 0, 0.2627]], "relaxed_in": "r²SCAN+rVV10", "starting_structure": "a calculated one from the Alexandria database"}, "ground_state": {"method": "r²SCAN+rVV10", "program": "dft", "energy_above_hull_meV_per_atom": 40}, "notes_on_the_results": {"notes": ["By their coarse meshes of k-points, the list's energies can be several meV off.", "Spins are opposed in all of the Pa–Pa pairs at 4.41 Å and in half at 4.68 Å. The spins form (110) layers 1.4 to 2.9 Å apart, two up and two down.", "This is the lowest state found from 13 collinear starts. The list's distances and energies, per Pa, are from rougher runs with fewer k-points, on the structure relaxed from parallel spins. With the two compared states relaxed and with the full k-points, this state lies 34 meV per Pa below parallel spins. The list leaves out further states, from −1.1 up. In the list, the state at 0 is a metal.", "This order ends lower than in the list, after a relaxation that strains the crystal by up to 2.7%.", "The ground state's band edges weren't searched for again with spin–orbit coupling, so its gap with that may be too wide."]}}